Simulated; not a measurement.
{"formula": "LaOBr", "space_group": "P4/nmm", "property": "a U for most anions' p and metals' d shells, and the gap", "method": {"name": "ACBN0, starting from the crystal as relaxed in r²SCAN", "program": "Octopus 16.4; Quantum ESPRESSO 7.5", "run_in": "PBEsol+U by ACBN0", "as_run": ["Octopus calculated a U, less its J, for each shell below, from its own orbitals and occupations by ACBN0, self-consistently in PBEsol, without spin or spin–orbit coupling and with no atom moved."], "in_general": "ACBN0 gives most anions' p shells and most metals' filled or filling d shells a U, from their Hartree–Fock energy, self-consistently in PBEsol without spin–orbit coupling. Its orbitals aren't orthogonalised, which can change gaps by 1 eV. A magnet starts from its ground state's order, and its orbitals' states aren't searched. On 67 crystals, four magnetic, our tests missed measured gaps by 0.5 eV on average, and by up to 2.4. Octopus calculates the U's and the bands, and Quantum ESPRESSO checks the gap with the same U's. Our own scripts read the gaps from them."}, "notes": ["Octopus calculated a U, less its J, for each shell below, from its own orbitals and occupations by ACBN0, self-consistently in PBEsol, without spin or spin–orbit coupling and with no atom moved.", "The band edges were sought on the k-mesh, and at the ground state's own edges and nearest valleys."], "structure": {"origin_choice": 2, "cell": {"a": 4.142, "c": 7.647}, "sites": [["La", "2c", 0.25, 0.25, 0.1572], ["O", "2a", 0.75, 0.25, 0], ["Br", "2c", 0.25, 0.25, 0.6427]], "relaxed_in": "r²SCAN", "starting_structure": "a measured one from the Crystallography Open Database"}, "values": {"band_gap_by_ACBN0_in_eV": null, "mean_U_of_the_most_electronegative_anion's_p_shell_by_ACBN0_in_eV": null}, "notes_on_the_results": {"notes": ["Warning: ACBN0 is not settled, since Quantum ESPRESSO, which checks each of its gaps with the same U's, couldn't complete that here. So the values below may be far off, and don't count as results.", "Hubbard U: Br 4p 2.66 and O 2p 2.87 eV. No other shell gets one. A state counts towards a U by its share on that shell, so the U is smaller, often by half, where the shell's band mixes with another.", "Band gap: those U's give 4.30 eV. It is direct. In plain PBEsol, on the same structure, the gap is 3.64 eV."]}, "run_times": {"this_calculation": ["Octopus, PBEsol ACBN0 self-consistent DFT+U ground state with a second run without U (6 atoms, 32 k-points, 24×24×46 real-space grid): 3.5 min on 16 vCPUs (AMD EPYC)."]}}